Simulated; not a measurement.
{"material": "amorphous Zn₇₇In₁₃W₁₀ oxide", "family": "amorphous oxide semiconductors", "design": {"base": "Zn", "second": "In", "second_percent": 13, "third": "W", "third_percent": 10, "fourth": null, "fourth_percent": 0}, "nominal_atomic_percent": {"In": 5.74, "O": 55.85, "W": 4.42, "Zn": 34.0}, "method": "One cell of this glass, which learned potentials quenched from the melt and DFT then relaxed. One cell's values scatter about the glass's. Springs kept the hot anions from pairing. So fast a quench leaves more disorder than a real glass has, and the composition may really crystallise or unmix. VASP then calculated the cells in r²SCAN+rVV10 at one k-point, without spin. A cell counts as relaxed if no force is over 0.15 eV/Å. A learned potential proposes how the ions follow a strain or a field, and directions in which it slides are pinned. That can leave one cell's modulus a fifth too high. The moduli are Voigt's averages, an upper bound. Neighbours are counted within 1.32 times the cation's usual distance to its three nearest anions, and their means are over the cations. The mean bond length averages each kind of bond's median. The formation energy is from the elements' crystals and molecules, whose runs had their own cutoff and k-meshes, with no correction. The electrons' responses are plain r²SCAN's. ε∞ is from our DFT code, by perturbation theory on a 3×3×3 mesh, with the cells as VASP had relaxed them. The ions' part of κ is VASP's, with Born charges from a finite field at one k-point. The spectrum is VASP's, of independent electrons on a 3×3×3 mesh, with the empty bands raised by HSE06's shift. Tauc's line is fitted where α is 30,000 to 200,000 per cm, and no gap is given where it ends well below the cells' lowest transitions. The index is at 633 nm, from our DFT code's ε∞, with that spectrum's dispersion.", "check_against_measurements": {"summary": "Against measurements on dense films and bulk glasses of oxides and oxynitrides, this method's mean error, and its root-mean-square error in a change, were: density 1% low and 5% (45 cases); Young's modulus 18% low and 21% (29 cases); index 1% high and 3% (34 cases); dielectric constant κ 3% low and 37% (76 cases); Tauc gap 13% low and 23% (31 cases, and 1 with no value). Over amorphous materials of all sorts, they were 1% high and 2% for 50 bond lengths, and 1% high and 13% for 53 coordination numbers. No formation energy or thermal conductivity was compared. Those cases had ε∞ from VASP's finite field at one k-point, so the index and κ with our DFT code's ε∞ haven't been compared with measurements.", "properties": {"density": {"bar": "met", "least_change_taken_as_resolved": "12%"}, "Young's modulus": {"bar": "missed, with an error in a change of 21% (23% among films), against a bar of 11% and 64% for predicting no change", "least_change_taken_as_resolved": "26%"}, "refractive index": {"bar": "missed, with an error in a change of 4.1% among films, against a bar of 3.5% and 19% for predicting no change", "least_change_taken_as_resolved": "7%"}, "dielectric constant κ": {"bar": "missed, with an error in a change of 37% (45% among films), against a bar of 15% and 90% for predicting no change", "least_change_taken_as_resolved": "57%"}, "mean bond length": {"bar": "missed, with an error in a change of 2.7% among films, against a bar of 2% and 22% for predicting no change", "least_change_taken_as_resolved": "4%"}, "mean coordination number": {"bar": "missed, with an error in a change of 13% (15% among films), against a bar of 10% and 69% for predicting no change", "least_change_taken_as_resolved": "17%"}}}, "atoms_in_the_cell": {"In": 6, "O": 58, "W": 5, "Zn": 34}, "density_g_per_cm3": 6.265, "youngs_modulus_gpa": 98.787, "mean_coordination": 4.6, "mean_bond_length_angstrom": 2.002, "formation_energy_ev_per_atom": -1.72, "static_dielectric_constant": 15.933, "refractive_index": 2.143, "bulk_modulus_gpa": 109.92, "shear_modulus_gpa": 36.582, "electronic_dielectric_constant": 4.355, "hse06_gap_between_levels_at_gamma_ev": 3.024, "failures": [], "structure_from_the_learned_potential": {"cubic_cell_side_angstrom": 10.829, "positions_angstrom": {"In": [[9.205, 1.486, 2.895], [7.926, 5.879, 9.748], [2.615, 0.112, 6.8], [4.828, 6.251, 9.365], [6.149, 10.789, 7.651], [7.378, 2.516, 5.977]], "O": [[1.592, 5.35, 1.344], [2.92, 5.254, 9.677], [10.809, 0.265, 2.26], [5.168, 1.765, 10.654], [7.857, 7.842, 4.6], [10.299, 9.369, 10.74], [7.002, 10.353, 9.445], [5.236, 4.233, 8.673], [4.731, 10.053, 1.171], [10.069, 1.287, 4.865], [6.588, 8.955, 6.648], [10.265, 5.439, 3.96], [2.666, 4.253, 4.243], [8.889, 1.593, 7.176], [5.485, 3.6, 5.769], [3.372, 4.578, 6.877], [8.801, 7.686, 9.115], [10.167, 10.139, 8.057], [3.83, 7.237, 7.822], [1.849, 6.632, 5.737], [4.575, 1.354, 3.388], [1.758, 9.277, 7.901], [9.209, 4.416, 9.01], [7.562, 3.822, 0.027], [8.884, 1.575, 10.073], [3.058, 2.496, 8.618], [7.18, 5.796, 2.842], [4.171, 10.546, 8.292], [2.421, 2.582, 1.291], [0.92, 10.13, 5.473], [8.142, 4.535, 6.016], [6.674, 6.309, 8.025], [6.064, 2.079, 7.824], [5.921, 9.327, 3.76], [5.226, 6.533, 5.263], [7.851, 2.839, 3.865], [8.437, 10.335, 3.474], [4.903, 3.739, 2.223], [3.708, 1.795, 6.192], [9.466, 6.212, 0.759], [3.656, 9.46, 5.627], [0.841, 6.965, 9.082], [1.783, 8.174, 1.127], [7.276, 1.063, 1.791], [10.612, 8.14, 3.14], [6.254, 6.252, 0.111], [0.408, 3.068, 9.933], [9.69, 7.049, 6.617], [0.875, 1.318, 7.212], [6.749, 0.454, 5.574], [9.048, 9.836, 5.925], [2.728, 9.813, 2.85], [7.915, 8.891, 1.181], [2.113, 0.117, 10.503], [9.781, 3.05, 1.444], [3.855, 7.965, 10.523], [0.65, 4.492, 7.006], [4.305, 7.421, 2.438]], "W": [[3.499, 8.696, 1.493], [9.443, 3.157, 10.505], [4.312, 3.175, 7.423], [7.536, 9.641, 4.852], [10.155, 0.504, 6.509]], "Zn": [[4.205, 1.878, 1.505], [9.65, 5.099, 7.157], [3.339, 8.83, 8.886], [0.926, 4.903, 5.104], [1.886, 8.474, 5.906], [3.505, 5.77, 5.187], [2.028, 5.968, 7.816], [6.307, 2.988, 9.64], [9.785, 9.354, 1.797], [8.519, 9.433, 9.975], [6.382, 5.374, 6.346], [8.43, 4.756, 4.009], [7.912, 7.065, 1.598], [3.685, 0.888, 9.786], [1.338, 0.985, 1.178], [5.969, 7.18, 3.614], [6.547, 9.99, 1.952], [2.032, 3.899, 10.716], [2.049, 6.671, 10.696], [1.105, 3.009, 8.082], [10.381, 7.441, 10.429], [9.853, 7.325, 4.717], [3.977, 2.825, 4.501], [4.239, 10.397, 4.039], [0.698, 10.23, 9.479], [2.889, 4.333, 2.34], [10.71, 8.199, 7.842], [0.883, 9.8, 3.564], [6.207, 4.811, 1.396], [0.07, 6.188, 2.224], [7.926, 7.702, 7.338], [4.833, 8.093, 6.414], [6.257, 2.332, 2.911], [6.887, 0.785, 10.795]]}}, "structure_relaxed_by_dft": {"cubic_cell_side_angstrom": 10.805, "positions_angstrom": {"In": [[9.179, 1.532, 2.892], [7.975, 5.912, 9.732], [2.583, 0.076, 6.733], [4.86, 6.287, 9.376], [6.119, 10.793, 7.633], [7.334, 2.539, 5.983]], "O": [[1.511, 5.209, 1.45], [3.032, 5.237, 9.792], [10.734, 0.277, 2.263], [5.243, 1.736, 10.592], [7.834, 7.834, 4.661], [10.307, 9.435, 10.743], [7.026, 10.348, 9.391], [5.218, 4.253, 8.679], [4.664, 10.265, 1.272], [10.057, 1.348, 4.884], [6.526, 8.947, 6.648], [10.186, 5.41, 3.984], [2.629, 4.186, 4.216], [8.847, 1.608, 7.188], [5.432, 3.622, 5.786], [3.335, 4.593, 6.891], [8.841, 7.722, 9.071], [10.134, 10.149, 8.138], [3.809, 7.198, 7.821], [1.843, 6.583, 5.683], [4.593, 1.34, 3.462], [1.716, 9.207, 7.845], [9.238, 4.413, 9.007], [7.587, 3.838, 0.03], [8.926, 1.557, 10.114], [3.042, 2.529, 8.709], [7.108, 5.809, 2.841], [4.133, 10.509, 8.204], [2.519, 2.39, 1.221], [0.86, 10.1, 5.456], [8.094, 4.549, 6.037], [6.682, 6.319, 8.031], [6.035, 2.106, 7.804], [5.893, 9.319, 3.754], [5.177, 6.534, 5.219], [7.816, 2.855, 3.887], [8.431, 10.341, 3.529], [4.885, 3.683, 2.175], [3.636, 1.814, 6.255], [9.422, 6.23, 0.739], [3.566, 9.398, 5.524], [0.862, 6.889, 9.12], [1.795, 8.08, 0.995], [7.274, 1.09, 1.813], [10.562, 8.106, 3.099], [6.286, 6.257, 0.13], [0.461, 3.049, 9.929], [9.696, 7.053, 6.6], [0.874, 1.263, 7.242], [6.71, 0.476, 5.574], [8.99, 9.847, 5.993], [2.569, 9.963, 2.665], [7.852, 8.901, 1.224], [2.299, 10.666, 10.547], [9.763, 3.12, 1.482], [4.084, 8.152, 10.461], [0.649, 4.48, 6.979], [4.252, 7.591, 2.367]], "W": [[3.446, 8.78, 1.317], [9.486, 3.168, 10.508], [4.289, 3.195, 7.443], [7.465, 9.633, 4.852], [10.096, 0.507, 6.495]], "Zn": [[4.287, 1.605, 1.504], [9.632, 5.104, 7.144], [3.288, 8.8, 8.848], [0.906, 4.858, 5.065], [1.797, 8.416, 5.797], [3.496, 5.695, 5.12], [2.029, 5.985, 7.78], [6.321, 3.02, 9.635], [9.666, 9.372, 1.793], [8.726, 9.64, 9.626], [6.345, 5.411, 6.334], [8.346, 4.779, 4.015], [7.821, 7.074, 1.559], [3.757, 0.835, 9.757], [1.494, 0.735, 1.299], [5.879, 7.188, 3.553], [6.491, 9.998, 1.92], [2.328, 3.607, 10.52], [1.896, 6.4, 10.781], [1.038, 2.985, 8.042], [10.376, 7.521, 10.463], [9.814, 7.31, 4.693], [3.933, 2.78, 4.529], [4.137, 10.328, 3.922], [0.787, 10.207, 9.479], [2.856, 4.139, 2.281], [10.712, 8.153, 7.854], [0.806, 9.769, 3.543], [6.196, 4.766, 1.371], [0.007, 6.114, 2.243], [7.915, 7.712, 7.302], [4.769, 8.086, 6.383], [6.228, 2.37, 2.915], [7.002, 0.794, 10.767]]}}, "run_times": ["r²SCAN response to a field in our DFT code, 4 runs (99 to 103 atoms): 30 to 35 s each on one H100."]}